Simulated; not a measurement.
{"formula": "Tl6Si2O7", "space_group": "P-3", "property": "relaxed structure and formation energy", "method": {"name": "r²SCAN", "program": "our DFT code", "known_error": "On oxides and halides in our tests, it missed measured formation enthalpies by 0.07 eV per atom and volumes by 1% on average. Its competing phases and elements may have used one too. Put on one zero, their energies agreed within 0.13 meV per atom in nine of ten, but about one magnetic run in fifty ended in another state."}, "notes": ["A learned potential took the relaxation's first steps, and DFT finished it. No distortion of lower symmetry was looked for, except any that an order of spins or orbitals brings, so the crystal may be unstable against one.", "The values with spin–orbit coupling rest on a further run, with no atom moved. All the others leave it out. In our tests on six compounds, our DFT code and VASP differed by 0.01 eV per atom on average in the coupling's effect on the formation energy.", "The hull is built from a list of measured and predicted phases of these elements, in the same method. Most of those were relaxed by a learned potential and then loosely by DFT, which in a few left the potential's cell as it was.", "Without spin–orbit coupling, which lowers free atoms of Tl, Pb, Bi and Po, the cohesive energy is too high.", "A label such as Tl1 counts that element's sites, in the structure's order.", "The formation energy is relative to hcp Tl, diamond Si and O₂ molecules.", "The gap in r²SCAN is typically 20 to 30% too narrow, by our tests."], "values": {"formation_energy_eV_per_atom": -1.714, "energy_above_hull_meV_per_atom": 0, "cohesive_energy_eV_per_atom": 4.5, "band_gap_eV": 1.76, "gap_is_direct": false, "least_direct_gap_eV": 1.78, "density_g_per_cm3": 7.12, "volume_Å3_per_atom": 21.68, "magnetic_order": "none", "formation_energy_with_spin_orbit_eV_per_atom": -1.657, "band_gap_with_spin_orbit_eV": 1.66, "least_direct_gap_with_spin_orbit_eV": 1.69, "dimensions_of_bonding": 3, "is_polar": false, "nearest_neighbours_Å": {"Si–O": 1.63, "Tl–O": 2.42}, "neighbours": {"Tl1": "4 O at 2.42 to 2.98 Å [TlO₄, all to one side, with angles of 54 to 102°]", "Tl2": "3 O (1 at 2.47 and 2 at 2.49 Å) [distorted TlO₃ trigonal pyramid]", "Si1 and Si2": "4 O at 1.63 to 1.66 Å [SiO₄ tetrahedron, angles 106 to 113°]", "O1": "2 Si at 1.65 and 1.66 Å (180° apart) and 3 Tl at 2.98 Å", "O2 and O3": "1 Si at 1.63 Å and 3 Tl at 2.42 to 2.74 Å"}, "shortest_distances_of_other_pairs_Å": {"Si–Si": 3.31, "Tl–Si": 3.38, "Tl–Tl": 3.72}, "lowest_mixture_of_other_formulas": [{"formula": "Tl4Si5O12", "space_group": "C2/c", "share_of_atoms": 0.56, "formation_energy_eV_per_atom": -2.42, "structure_is_from": "the Materials Project"}, {"formula": "Tl2O", "space_group": "R-3m", "share_of_atoms": 0.44, "formation_energy_eV_per_atom": -0.664, "structure_is_from": "the Materials Project"}], "energy_above_that_mixture_meV_per_atom": -67}, "structure": {"cell": {"a": 9.735, "c": 7.924}, "sites": [["Tl", "6g", 0.0366, 0.3525, 0.1317], ["Tl", "6g", 0.0527, 0.3597, 0.6204], ["Si", "2d", "1/3", "2/3", 0.3333], ["Si", "2d", "1/3", "2/3", 0.9156], ["O", "2d", "1/3", "2/3", 0.1243], ["O", "6g", 0.1489, 0.5549, 0.3887], ["O", "6g", 0.1496, 0.5522, 0.8593]], "relaxed_in": "r²SCAN", "before_relaxation": {"source": "a calculated one from the Materials Project", "space_group": "P-3", "cell": {"a": 9.707, "c": 7.931}, "sites": [["Tl", "6g", 0.0357, 0.3506, 0.1313], ["Tl", "6g", 0.0504, 0.3577, 0.6205], ["Si", "2d", "1/3", "2/3", 0.3328], ["Si", "2d", "1/3", "2/3", 0.9154], ["O", "2d", "1/3", "2/3", 0.1239], ["O", "6g", 0.1485, 0.5528, 0.3881], ["O", "6g", 0.149, 0.5512, 0.8593]]}}, "notes_on_the_results": {"notes": ["Through its 4 O, Tl1 shares edges with 2 Tl and 2 Si, and corners with 4 Tl (Tl–O–Tl 98 to 120°) and 1 Si. Through its 3 O, Tl2 shares edges with 2 Tl, and corners with 2 Tl (Tl–O–Tl 98 to 101°) and 3 Si. Through its 4 O, each Si shares edges with 3 Tl, and corners with 6 Tl and 1 Si (Si–O–Si 180°).", "Learned potentials relaxed some other structures of this formula and put them higher, and DFT didn't calculate them. The nearest is in space group P3, and is estimated to lie about 165 meV per atom higher.", "The relaxed crystal is itself among the listed phases, one from the Materials Project, and the Materials Project or the COD lists a sample in its space group.", "No moments survive from a start with parallel spins.", "The band gap is indirect, from a point near k = (0, 0, 0.32) to Γ. At their nearest, the two edges' k-points lie 0.25 Å⁻¹ apart. The least direct gap lies at Γ. Here k is in the reciprocal axes of the conventional cell."]}, "run_times": {"relaxation_and_ground_state": ["Our DFT code, r²SCAN single point, 2 runs (30 atoms): 8 s (12 k-points) and 68 s (18 k-points, spin-polarised) on 4 vCPUs.", "Our DFT code, r²SCAN single point (30 atoms, 80 k-points): 3 s on one H100 GPU.", "Our DFT code, r²SCAN relaxation (30 atoms, 18 k-points, 6 steps): 57 s on 4 vCPUs (Intel Xeon Platinum 8488C).", "Our DFT code, r²SCAN single point with band energies, 2 runs (30 atoms, 18 k-points): 34 s (bands at 14 k-points) and 50 s (bands at 21 k-points) on 4 vCPUs (Intel Xeon).", "Our DFT code, r²SCAN+SOC single point with band energies (30 atoms, 12 k-points, bands at 8 k-points): 67 s on 4 vCPUs (Intel Xeon Platinum 8488C).", "Together these used 19 vCPU-minutes and 3 s of an H100."]}}